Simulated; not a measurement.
{"formula": "SrCaZnAsP", "space_group": "Cmc2_1", "property": "surface energy and band edges", "of": {"face": "(1 0 0)", "termination": "SrCaZnAsP, with SrCaZnAsP at 2.11 Å beneath it as cut"}, "method": {"name": "r²SCAN on a slab, with HSE06 for the band edges that are marked so", "program": "dft", "known_error": "In our tests on ten faces, ionisation energies were on average 0.4 eV off in HSE06 and 0.8 in r²SCAN, and up to 1.1 and 1.7 too low (MgO), and seven faces' affinities 0.3 and 0.4 eV off on average, and up to 0.9 and 1.2; the surface energy is untested."}, "notes": ["The cut breaks 7.0 Ca–P (2.89 to 2.96 Å), 3.5 Sr–As (3.12 Å), 3.5 Sr–P (3.16 Å) and 3.5 Zn–As (2.53 Å) bonds per nm², besides 3.5 Ca–Zn (3.03 Å) contacts, for the two new faces together.", "The slab is bare and stoichiometric. A learned potential (PET-OMat) chose its cut and starting positions, from which r²SCAN relaxed it, with its middle held. A reconstruction may have been missed.", "The remaining notes are on the crystal's structure and ground state.", "The gap in r²SCAN is typically 20 to 30% too narrow, by our tests."], "values": {"surface_energy_J_per_m2": 1.04, "ionisation_energy_eV": 3.9, "electron_affinity_eV": 2.78, "ionisation_energy_hse06_eV": 4.09, "electron_affinity_hse06_eV": 2.64, "gap_at_face_eV": 1.12, "tensile_surface_stress_averaged_over_directions_N_per_m": -0.2, "outer_atoms_move_out_from_slab_middle_A": {"Ca": -0.23, "As": 0.17, "Sr": -0.06, "Zn": -0.08, "P": -0.1}}, "structure": {"cell": {"a": 4.223, "b": 16.565, "c": 6.88}, "sites": [["Sr", "4a", 0, 0.1988, 0], ["Ca", "4a", 0, 0.0244, 0.2975], ["Zn", "4a", 0, 0.4095, 0.1443], ["As", "4a", 0, 0.1642, 0.5471], ["P", "4a", 0, 0.443, 0.5058]], "relaxed_in": "r²SCAN", "starting_structure": "a calculated one from the Open Quantum Materials Database", "slab": {"atoms": 80, "thickness_A": 16.9, "surface_cell": {"a": 6.88, "b": 16.56, "gamma": 90.0}}}, "ground_state": {"method": "r²SCAN", "program": "dft", "energy_above_hull_meV_per_atom": 0, "magnetic_order": "none"}, "run_times": {"this_property": ["The learned potential PET-OMat, first guess at the structure, which DFT may not use (10 atoms): 9 s on 4 vCPUs (AMD EPYC).", "The learned potential PET-OMat, screening and relaxations of candidate slabs, 4 runs (at most 128 atoms): from 36 s (1 face) to 3.0 min (13 faces) on 16 vCPUs, summing to 5.3 min.", "r²SCAN single point, 10 runs: from 12 s (10 atoms, 160 k-points) to 2.3 min (30 atoms, 91 k-points, cell with vacuum) on 16 vCPUs (AMD EPYC), summing to 9.2 min.", "r²SCAN single point, 6 runs: from 16 s (10 atoms, 60 k-points) to 1.9 min (50 atoms, 3 k-points, cell with vacuum) on 4 vCPUs, summing to 5.2 min.", "r²SCAN relaxation in a fixed cell, 4 runs (cell with vacuum): from 15 s (20 atoms, 12 k-points, 4 steps) to 2.0 min (80 atoms, 8 k-points, 7 steps) on 16 vCPUs (AMD EPYC), summing to 3.2 min.", "r²SCAN single point with band energies, 2 runs (cell with vacuum): 63 s (30 atoms, 35 k-points, bands at 26 k-points) and 3.7 min (80 atoms, 10 k-points, bands at 14 k-points) on 16 vCPUs (AMD EPYC).", "r²SCAN single point with band energies, 2 runs (10 atoms, bands at 1 k-point): 9 s (36 k-points) and 16 s (80 k-points) on 4 vCPUs (AMD EPYC).", "HSE06 single point with band energies (10 atoms, 80 k-points, bands at 2 k-points): 34 s on 16 vCPUs (AMD EPYC).", "HSE06 single point, 2 runs (cell with vacuum): 44 s (20 atoms, 12 k-points) and 1.8 min (50 atoms, 3 k-points) on 16 vCPUs (AMD EPYC).", "Together these used 7.2 vCPU-hours.", "These runs were for 4 cuts of its faces together."]}}